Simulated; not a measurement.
{"formula": "AlCrMoO6", "space_group": "P4_2nm", "property": "lattice thermal conductivity", "of": {"temperature_K": 300}, "method": {"name": "the phonons' Boltzmann equation with three-phonon, four-phonon and isotope scattering but none by spins, and wave-like tunnelling between branches, on forces from r²SCAN+U", "program": "The DFT code, phono3py 4.13 and FourPhonon 1.3, with our own scripts for the force constants", "known_error": "In our test of r²SCAN near 300 K on 44 crystals that are bonded in three dimensions, it lay typically 13% above single crystals' measured values and 50% above polycrystals', and one in ten was off by a factor of 2. None of those was a metal or a magnet, or held hydrogen."}, "notes": ["Cr and Mo are ordered here on sites with like surroundings, over which a real sample may mix them at random. The conductivity is the ordered model's. Scattering by disorder is left out, so the disordered alloy's may be several times lower, above all where it mixes unlike masses.", "The conductivity is a mean over directions, for the perfect lattice as it is at 0 K, whether or not that survives to this temperature.", "The force constants were fitted to the forces in 78 randomly displaced supercells, with Born charges found by perturbation theory with PBEsol+U, on the crystal as relaxed in that, with a U of 2.8 eV on Cr and 4.38 eV on Mo.", "The forces are those of the antiferromagnetic state that was calculated, at 0 K. Heat that the spins carry is left out, and so is their scattering of phonons. That scattering would lower the lattice's part, above all where the spins are disordered. In our test at 300 K, MnF₂, MnO and MnTe, and NiO and Fe₂O₃ with a U, came out at 0.7 to 1.4 times their measured conductivities, but Cr₂O₃ at 3.4 times.", "The strongest bonds set the cubic forces' share, which says little of a loosely held atom.", "The carriers' medians are weighted by the heat that each mode carries, and that of the free path needn't be the product of the other two. These medians follow whichever modes still carry the heat, so more scattering can raise them.", "Branches are counted from the lowest at each wavevector.", "The phonons' mesh has 405 wavevectors, and a listed mode's share of the heat is that of all its equivalent wavevectors together. The modes nearest Γ also stand for the longer waves that the mesh misses, so their shares, and those of the lowest frequencies, depend on the mesh.", "Tunnelling between branches is in the conductivity, and is left out of the shares of the heat and of the medians.", "The heat capacity and the diffusivity too are the vibrations' alone.", "Wavevectors q are in the reciprocal axes of the conventional cell.", "The remaining notes are on the crystal's structure and ground state.", "In our tests on oxides, the gap in r²SCAN with a U missed measured ones by 0.5 eV on average, and was about as often too wide as too narrow.", "r²SCAN+U can choose the wrong magnetic order, or give one to a crystal that really has none."], "structure": {"cell": {"a": 4.533, "c": 8.722}, "sites": [["Al", "2a", 0, 0, 0], ["Cr", "2a", 0, 0, 0.3298], ["Mo", "2a", 0, 0, 0.663], ["O", "4c", 0.191, 0.191, 0.8325], ["O", "4c", 0.1969, 0.1969, 0.1598], ["O", "4c", 0.2025, 0.2025, 0.5061]], "relaxed_in": "r²SCAN+U (U = 1 eV on Cr and 2.7 eV on Mo)", "starting_structure": "a calculated one from the Alexandria database"}, "values": {"conductivity_W_per_m_K": 17, "conductivity_by_axis_W_per_m_K": {"a": 17, "b": 17, "c": 17}, "isotopically_pure_conductivity_W_per_m_K": 17, "conductivity_in_100_nm_grains_W_per_m_K": 10, "conductivity_by_axis_within_one_100_nm_grain_W_per_m_K": {"a": 10, "b": 10, "c": 9.3}, "frequency_below_which_heat_is_carried_in_100_nm_grains_cm-1": {"50%": 137, "90%": 297}, "percent_of_heat_by_the_lowest_three_branches_in_100_nm_grains": 54, "lattice_thermal_diffusivity_mm2_per_s": 5.8, "isochoric_heat_capacity_MJ_per_m3_K": 2.92, "heat_carriers": {"median_free_path_nm": 58, "median_speed_km_per_s": 4.4, "median_lifetime_ps": 10, "percent_of_heat_capacity_that_carries_half_the_heat": 0.85}, "frequency_below_which_heat_is_carried_cm-1": {"50%": 99, "90%": 248}, "percent_of_heat_by_frequency_cm-1": {"0 to 50": 12, "50 to 100": 39, "100 to 150": 23, "150 to 200": 13, "200 to 250": 4, "250 to 300": 4, "300 to 350": 3, "over 350": 3}, "percent_of_heat_by_branch": {"1": 33, "2": 17, "3": 19, "4": 4, "5": 9, "6": 3, "7 to 54": 15}, "modes_that_carry_the_most_heat": [{"branch": 3, "at": "q = (0, 0, 1/5)", "equivalent_wavevectors": 2, "frequency_cm-1": 74, "speed_km_per_s": 9.4, "lifetime_ps": 45, "percent_of_heat": 4.8}, {"branch": 1, "at": "q = (1/9, 0, 0)", "equivalent_wavevectors": 4, "frequency_cm-1": 41, "speed_km_per_s": 4.9, "lifetime_ps": 67, "percent_of_heat": 4.2}, {"branch": 1, "at": "q = (1/9, 0, 1/5)", "equivalent_wavevectors": 8, "frequency_cm-1": 53, "speed_km_per_s": 4.6, "lifetime_ps": 45, "percent_of_heat": 4.1}, {"branch": 3, "at": "q = (1/9, 0, 1/5)", "equivalent_wavevectors": 8, "frequency_cm-1": 97, "speed_km_per_s": 8.1, "lifetime_ps": 14, "percent_of_heat": 4.1}, {"branch": 3, "at": "q = (1/9, 0, 0)", "equivalent_wavevectors": 4, "frequency_cm-1": 64, "speed_km_per_s": 7.6, "lifetime_ps": 26, "percent_of_heat": 3.9}, {"branch": 1, "at": "q = (1/9, 1/9, 0)", "equivalent_wavevectors": 4, "frequency_cm-1": 38, "speed_km_per_s": 3.4, "lifetime_ps": 150, "percent_of_heat": 3.8}, {"branch": 1, "at": "q = (1/9, 1/9, 1/5)", "equivalent_wavevectors": 8, "frequency_cm-1": 53, "speed_km_per_s": 4.1, "lifetime_ps": 46, "percent_of_heat": 3.0}, {"branch": 1, "at": "q = (2/9, 1/9, 1/5)", "equivalent_wavevectors": 16, "frequency_cm-1": 82, "speed_km_per_s": 4.9, "lifetime_ps": 16, "percent_of_heat": 2.5}], "heat_capacity_weighted_anharmonic_linewidth_percent_of_frequency": 1.3, "cubic_forces_at_classical_thermal_displacements_percent_of_harmonic": 14, "four_phonon_percent_of_heat_carrying_phonons_scattering": 3, "tunnelling_percent_of_conductivity": 3}, "ground_state": {"method": "r²SCAN+U", "program": "dft", "energy_above_hull_meV_per_atom": 33, "magnetic_order": "antiferromagnetic"}, "notes_on_the_results": {"notes": ["The conductivity would be 3% higher without four-phonon scattering, and unchanged in the relaxation-time approximation.", "Our own correction for the longest sound waves, which phono3py's mesh samples poorly, gives 15% of the conductivity.", "The grains' walls are taken to scatter every phonon. The conductivity in grains includes 0.46 W/(m K) of tunnelling, which was calculated again with the walls' scattering added to the modes' widths. The values by axis within one grain include tunnelling.", "By the fitted force constants, the lowest optical mode at Γ is 110 cm⁻¹, moving the atoms mostly perpendicular to c, with 70% of its kinetic energy on Mo, 11% on Cr and 11% on Al; and the lowest mode of the waves that double the cell, at Z, is 78 cm⁻¹, moving the atoms mostly perpendicular to c, with 50% of its kinetic energy on Mo, 25% on O, 14% on Cr and 11% on Al. A mode can be low because its atoms are heavy, so these shares needn't show which atom is held most loosely.", "A separate calculation of its harmonic spectrum, by frozen waves, found no imaginary mode at its own wavevectors."]}, "run_times": {"this_property": ["Drawing of randomly displaced supercells: 2 s on 4 vCPUs (Intel Xeon).", "r²SCAN+U single point, 82 runs (spin-polarised): from 11 s (54 atoms, 12 k-points) to 78 s (90 atoms, 3×3×3 k-mesh) on 16 vCPUs, summing to 41 min.", "PBEsol+U single point, 2 runs (18 atoms, spin-polarised): 16 s (75 k-points) and 28 s (192 k-points) on 4 vCPUs (AMD EPYC).", "PBEsol+U relaxation (18 atoms, 75 k-points, spin-polarised, 5 steps): 12 s on 16 vCPUs (AMD EPYC).", "PBEsol+U single point with band energies, 2 runs (18 atoms, 192 k-points, spin-polarised): 15 s (bands at 37 k-points) and 23 s (bands at 88 k-points) on 16 vCPUs (AMD EPYC).", "PBEsol+U DFPT permittivity and Born charges with their ground state (18 atoms, 128 k-points, further k-points of its own for the field's response, spin-polarised): 84 s on 16 vCPUs (AMD EPYC).", "phono3py and FourPhonon, phonon Boltzmann transport with three-phonon scattering and randomly sampled four-phonon processes, after a fit of force constants to given forces (18 atoms, 405 three-phonon q-points): 2.8 min on 16 vCPUs (AMD EPYC).", "Together these used 12 vCPU-hours."]}}